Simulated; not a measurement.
{"formula": "Pd5Cu4Au4", "space_group": "I4/m", "property": "relaxed structure and formation energy", "method": {"name": "r²SCAN", "program": "dft", "known_error": "On alloys and other crystals with few anions or none in our tests, it missed measured formation enthalpies by 0.05 eV per atom and volumes by 1.5% on average. Its competing phases and elements may have used any of our builds. Put on one zero, their energies agreed within 0.13 meV per atom in nine of ten, but about one magnetic run in fifty ended in another state."}, "notes": ["A learned potential took the relaxation's first steps, and DFT finished it. No distortion of lower symmetry was looked for, except any that an order of spins or orbitals brings, so the crystal may be unstable against one.", "The values with spin–orbit coupling rest on a further run, with no atom moved. All the others leave it out.", "The hull is built from a list of measured and predicted phases of these elements, in the same method. Most of those were relaxed by a learned potential and then loosely by DFT, which in a few left the potential's cell as it was.", "In our tests the cohesive energies of 22 transition metals missed by 0.4 eV per atom on average, and a compound carries its elements' errors in proportion.", "The states at the Fermi level are averaged over about 0.1 eV.", "A label such as Pd1 counts that element's sites, in the structure's order.", "The formation energy is relative to fcc Pd (ferromagnetic in r²SCAN, unlike the real metal; the moments lower that metal by about 10 meV per Pd atom), fcc Cu and fcc Au.", "Our list of phases has no other structure of this formula, so none was compared."], "structure": {"cell": {"a": 9.779, "c": 4.005}, "sites": [["Pd", "2a", 0, 0, 0], ["Pd", "8h", 0.3122, 0.4403, 0], ["Cu", "8h", 0.1401, 0.2275, 0], ["Au", "8h", 0.0938, 0.6203, 0]], "relaxed_in": "r²SCAN", "before_relaxation": {"source": "a calculated one from the Alexandria database", "space_group": "I4/m", "cell": {"a": 9.894, "c": 4.058}, "sites": [["Pd", "2a", 0, 0, 0], ["Pd", "8h", 0.3123, 0.4408, 0], ["Cu", "8h", 0.1402, 0.2274, 0], ["Au", "8h", 0.0935, 0.6201, 0]]}}, "values": {"formation_energy_eV_per_atom": -0.097, "energy_above_hull_meV_per_atom": 38, "cohesive_energy_eV_per_atom": 3.93, "band_gap_eV": 0.0, "states_at_fermi_level_per_eV_per_atom": 0.38, "unenhanced_sommerfeld_coefficient_mJ_per_K2_per_mol_of_atoms": 0.89, "density_g_per_cm3": 13.65, "volume_Å3_per_atom": 14.73, "magnetic_order": "none", "formation_energy_with_spin_orbit_eV_per_atom": -0.102, "band_gap_with_spin_orbit_eV": 0.0, "states_at_fermi_level_with_spin_orbit_per_eV_per_atom": 0.39, "dimensions_of_bonding": 3, "is_polar": false, "nearest_neighbours_Å": {"Pd–Cu": 2.61, "Cu–Au": 2.66}, "neighbours": {"Pd1": "4 Cu at 2.61 Å and 8 Pd at 2.78 Å [cuboctahedron]", "Pd2": "5 Cu (2 at 2.63, 1 at 2.68 and 2 at 2.82 Å), 4 Pd (2 at 2.72 and 2 at 2.78 Å) and 3 Au (2 at 2.76 and 1 at 2.77 Å) [cuboctahedron]", "Cu": "6 Pd at 2.61 to 2.82 Å, 4 Au (2 at 2.66, 1 at 2.68 and 1 at 2.73 Å) and 2 Cu at 2.97 Å [cuboctahedron]", "Au": "4 Cu (2 at 2.66, 1 at 2.68 and 1 at 2.73 Å), 3 Pd (2 at 2.76 and 1 at 2.77 Å) and 5 Au (4 at 2.91 and 1 at 2.98 Å) [cuboctahedron]"}, "lowest_mixture_of_other_formulas": [{"formula": "Pd3Cu2Au3", "space_group": "Immm", "share_of_atoms": 0.769, "formation_energy_eV_per_atom": -0.138, "structure_is_from": "OQMD"}, {"formula": "PdCu", "space_group": "Pm-3m", "share_of_atoms": 0.154, "formation_energy_eV_per_atom": -0.124, "structure_is_from": "the Materials Project"}, {"formula": "PdCu2Au", "space_group": "I4/mmm", "share_of_atoms": 0.077, "formation_energy_eV_per_atom": -0.14, "structure_is_from": "OQMD"}], "energy_above_that_mixture_meV_per_atom": 38}, "notes_on_the_results": {"notes": ["No lower state came from starting with parallel spins."]}, "run_times": {"relaxation_and_ground_state": ["The learned potential PET-MAD, first guess at the structure, which DFT may not use (13 atoms): 11 s on 4 vCPUs (AMD EPYC).", "r²SCAN single point, 4 runs (13 atoms): from 16 s (160 k-points, light settings) to 46 s (160 k-points, spin-polarised, light settings) on 4 vCPUs (Intel Xeon), summing to 1.7 min.", "r²SCAN single point (13 atoms, 648 k-points): 17 s on 16 vCPUs (AMD EPYC).", "r²SCAN relaxation (13 atoms, 192 k-points, 6 steps): 16 s on 16 vCPUs (AMD EPYC).", "r²SCAN single point with band energies (13 atoms, 320 k-points, bands at 166 k-points): 13 s on 16 vCPUs (AMD EPYC).", "r²SCAN single point with density of states (13 atoms, 162 k-points, 1,296-point k-mesh for the density of states): 24 s on 16 vCPUs (AMD EPYC).", "r²SCAN+SOC single point with density of states (13 atoms, 162 k-points, 1,296-point k-mesh for the density of states): 53 s on 16 vCPUs (Intel Xeon).", "Together these used 40 vCPU-minutes."]}}